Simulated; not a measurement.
{"formula": "SrAu6In4", "space_group": "P-6", "property": "band gap", "method": {"name": "HSE06, without phonons or spin–orbit coupling", "program": "dft", "known_error": "In our tests HSE06 closed several narrow gaps, of up to 0.3 eV, and an optical one of 0.75 eV. A zero can also be false where the real crystal has a lower symmetry."}, "values": {"band_gap_eV": 0.0, "band_gap_with_spin_orbit_eV": null}, "structure": {"cell": {"a": 7.885, "c": 4.509}, "sites": [["Sr", "1a", 0, 0, 0], ["Au", "3j", 0.4711, 0.1013, 0], ["Au", "3k", 0.1292, 0.3914, 0.5], ["In", "1c", "1/3", "2/3", 0], ["In", "3k", 0.404, 0.2871, 0.5]], "relaxed_in": "r²SCAN", "starting_structure": "a calculated one from the Alexandria database"}, "ground_state": {"method": "r²SCAN", "program": "dft", "energy_above_hull_meV_per_atom": 34, "band_gap_eV": 0.0, "band_gap_with_spin_orbit_eV": 0.0, "magnetic_order": "none"}, "notes_on_the_results": {"notes": ["HSE06 with spin–orbit coupling wasn't run, since so plain a metal would have no gap with it either."]}, "run_times": {"this_property": ["HSE06 single point with band energies (11 atoms, 96 k-points, bands at 7 k-points): 86 s on 16 vCPUs (AMD EPYC)."]}}